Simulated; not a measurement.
{"formula": "Gd2TcGa6", "space_group": "Fm-3m", "property": "optical response and colour of a metal", "method": {"name": "r²SCAN", "program": "dft", "known_error": "In our tests on 21 metals, its reflectance near 633 nm missed the measured one by 4 percentage points in the median, but by 19 to 28 in copper, TiN and AuAl₂, and in an earlier test by 38 in VN."}, "notes": ["The spectrum is that of independent particles, without local fields or spin–orbit coupling. The free electrons' damping isn't calculated, but taken as 0.1 eV. The transitions between bands are smeared by 0.1 eV, and their lifetimes, which would smooth peaks and dips, are left out.", "A reflectance is a flat surface's at normal incidence, and the colour is that of its mirror reflection in daylight. They and ε are means over polarisations. The film is free-standing and has that mean ε, and the sunlight is AM1.5G. The sphere is far smaller than the wavelength, and a value for a range is a mean over photon energy. The dip is the lowest clear local minimum from 390 to 750 nm, and its place is only rough.", "These are the figures of the magnetic order that is given, and can change much with that order. The plasma energy and colour can be far off if the moments are false. r²SCAN misplaces the f levels of Gd, so the transitions from or to them are unreliable.", "The lowest plasmon is taken as the first energy at which ε₁ rises through zero with an ε₂ under 2, or under 5 if that zero is sharp. The strongest peak of energy loss can lie far higher. Over 8 eV ε₁ often grazes zero, so the plasmon can be many eV wide, and another zero could have counted. Its energy hasn't been tested against measurement.", "The remaining notes are on the crystal's structure and ground state.", "r²SCAN can give a metal moments that are too large, or that the real one lacks, and can choose the wrong order."], "caution": "The crystal's structure or ground state is in some doubt; see the notes after the results.", "values": {"unscreened_plasma_energy_of_free_electrons_eV": 4.13, "lowest_plasmon_eV": 14.54, "interband_onset_eV": null, "reflectance_percent": {"450 nm": 43, "550 nm": 51, "633 nm": 46, "650 nm": 46}, "permittivity_at_633_nm": {"ε1": 10, "ε2": 18}, "dip_in_reflectance": {"wavelength_nm": 450, "reflectance_percent": 43}, "interband_ε2": {"0.5 eV": 31, "0.75 eV": 30, "1 eV": 21, "1.25 eV": 15, "1.5 eV": 15, "2 eV": 18, "3 eV": 18, "5 eV": 12}, "colour_CIELAB": {"L*": 76, "a*": -4, "b*": 5, "C*": 6}, "sunlight_absorbed_by_an_opaque_piece_percent": 49, "daylight_through_a_10_nm_film_percent": 23, "absorption_of_a_small_sphere_in_water_um2_per_um3": {"400 to 700 nm": 11, "700 to 1350 nm": 6.9}, "mean_interband_ε2_from_800_to_2500_nm": 22}, "structure": {"cell": {"a": 8.789}, "sites": [["Gd", "8c", 0.25, 0.25, 0.25], ["Tc", "4a", 0, 0, 0], ["Ga", "24e", 0.2859, 0, 0]], "relaxed_in": "r²SCAN", "starting_structure": "a guess, made by putting other elements into another crystal's structure, and relaxing or resizing it with learned potentials"}, "ground_state": {"method": "r²SCAN", "program": "dft", "energy_above_hull_meV_per_atom": 17, "magnetic_order": "ferrimagnetic", "kind_of_order_is_decided_in_this_method": false}, "notes_on_the_results": {"notes": ["The mean ε₁ first rises through zero at 1.23 eV, but with an ε₂ of 16 that is too damped to count as a plasmon. The lowest zero that is sharp, or has little loss, is the plasmon at 14.54 eV.", "Up to 8 eV, the mean ε₂ of the transitions between bands has local peaks of 21 at 2.2 eV and 20 at 3.1 eV. It is already over 1 at 0.3 eV, the lowest energy that is looked at, so no onset is given. A clear window, in which it stays under 1 just above the plasmon, is looked for only where the plasmon lies under 5 eV.", "The absorption of a small sphere of it in water has no strong, clear peak between 0.5 and 5 eV, but rises to 44 μm² per μm³ by 5 eV. The sphere's plasmon needs ε₁ near −3.5 and a small ε₂.", "The remaining notes are on the crystal's structure and ground state.", "The magnetic order is undecided, since the lowest states are too close to rank with confidence."]}, "run_times": {"this_property": ["r²SCAN single point with independent-particle optics (9 atoms, 8×8×8 k-mesh, 146 bands, k·p interpolation between the k-points, spin-polarised): 2.1 min on 4 vCPUs (Intel Xeon)."]}}